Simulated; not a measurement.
{"step": "C2H4* → CH2CH* + H*", "face": "C54-TiSi₂(111)", "about": "Part of a network of reactions for the thermal atomic layer deposition of TiSi2 on itself. The slab was cut from the crystal at rev-vdW-DF2's lattice (a = 4.805, b = 8.267, c = 8.541 Å), and is 6.9 Å thick, with its lowest 42% of atoms held and Si outermost. In rev-vdW-DF2 it had the lowest surface energy of 26 endings of 9 low-index faces that aren't polar, each in its smallest cell, at chemical potentials midway between those of the film's equilibria with its two neighbouring solids. In rev-vdW-DF2's tests of this slab with Cl, CO and an adatom, a finer k-mesh than the energies' moved an energy of adsorption by up to 0.01 eV (1.1%), a wider cell (where the site was the same) by 0.006 eV (0.5%), and more held layers by 0.04 eV (3.5%), where the percentages are of those energies' mean size. The film is taken to be this form of the crystal, though it may grow in another, or be amorphous.", "method": "Plane-wave PAW DFT in our DFT code. rev-vdW-DF2 made the structures and vibrations, from starts that learned potentials proposed, and r²SCAN+rVV10, optB88-vdW and RPBE are single points on those structures. optB88-vdW is close kin to rev-vdW-DF2, so their agreement shows little, and RPBE has no dispersion, so it binds large fragments too weakly. A star marks what is adsorbed. Each fragment is alone in its cell on a clean face, where a film that grows is crowded and rough. Energies are electronic, with no zero-point energy unless they say so. The slab is Ti24Si48, with its lowest 30 atoms held, in a cell of 1.36 nm² by 22.5 Å, with a dipole correction. Its k-mesh is 2×2 shifted for structures and 3×3 for energies, which are extrapolated from a Gaussian smearing of 0.2 eV. Each energy had a search for lower electronic states. rev-vdW-DF2's also tested for a magnet, and the other methods have spin only where it found one. Wavenumbers are with the slab held still, so by the reduced mass the stretch of a bond to one of its atoms is too low, by up to about half where that atom is much the lighter. Reactants and products are each at their lowest found, and apart, from runs that aren't among those timed here. Free molecules and solids were relaxed in rev-vdW-DF2 too, in cells and meshes of their own, and each method has one cutoff for them and the slab. Atoms count as bonded within 1.22 times the sum of their covalent radii plus 0.1 Å, and hollows of different stacking aren't told apart.", "search": "The learned potential PET-MAD began 18 scans and 40 guesses with the bonds half made, and refined the lowest, which it also tried at 24 other places. Another learned potential climbed from 32 copies of the lowest tops. DFT tried 3 of the lowest paths, and a lower one may exist. Moves between sites and conformers are taken to be faster than the step. One calculator jumped between all these structures, which is the likely cause of any warning on its trajectory's energy.", "known_errors": ["Against 15 barriers of small molecules on Ru, Rh, Ir and NiAl, derived from measurements (three are those of functionals that match molecular beams, one of them RPBE), the mean absolute error was 0.41 eV (46% of the mean size) in rev-vdW-DF2, 0.50 (55%) in r²SCAN+rVV10, 0.35 (39%) in optB88-vdW and 0.16 (18%) in RPBE. On average rev-vdW-DF2 put the 7 from the gas 0.56 eV (77%) too low, the 5 splittings on the surface 0.29 eV (31%) too low and the 3 recombinations 0.28 eV (22%) too high. In rev-vdW-DF2, 29 differences between them of over 0.2 eV (0.87 on average) were 58% off, and 86% had the right sign. So rev-vdW-DF2 missed our pass mark (0.2 eV and 25%, with differences under 50% off and 85% right in sign). RPBE met it. Trends between faces are barely tested. No measured case had a halogen, a precursor or a large ligand, or was on Mo or a silicide.", "A random 162 steps were searched again on PET-MAD alone, about three times as hard and from another seed. In rev-vdW-DF2 its top was over 0.1 eV lower (about 14% of a typical barrier) in 24, and that much higher in 11. Only 10 of the lower ones were converged saddles that lead to the products, and those were at most 0.5 eV lower.", "As a test of the program alone, VASP made r²SCAN+rVV10 single points on the same structures for 1099 steps of smaller fragments without spin. Its barriers differed from our DFT code's by a mean 0.004 eV (0.6% of their mean size), and by at most 0.03."], "outcome": "The top is a saddle that was converged on DFT's forces, with a negative curvature along its mode. DFT relaxations from its two sides gave the structures before and after it. Those could stop at 0.05 eV/Å, so either may be a shelf and no true minimum.", "top_above_the_reactants_eV": {"rev-vdW-DF2": 0.69, "r²SCAN+rVV10": 0.78, "optB88-vdW": 0.74, "RPBE": 0.8, "range": "0.11 eV, 15% of their mean size (0.09 eV without RPBE)"}, "top_above_the_free_molecule_eV": {"rev-vdW-DF2": -0.16, "r²SCAN+rVV10": -0.22, "optB88-vdW": -0.03, "RPBE": 0.67, "range": "0.89 eV, 330% of their mean size (0.19 eV without RPBE)", "signs": "differ, but only by RPBE's"}, "reaction_energy_eV": {"rev-vdW-DF2": 0.0, "r²SCAN+rVV10": 0.02, "optB88-vdW": -0.02, "RPBE": 0.08, "range": "0.10 eV, of values near zero (0.04 eV without RPBE)", "signs": "too near zero to tell"}, "rates": {"about": "By transition-state theory, at kT/h over the highest in free energy of the top and the two sides, with no tunnelling, diffusion or count of equivalent paths. Where two fragments meet, a constant is per site, and is to be multiplied by both coverages. The adsorbate's atoms vibrate harmonically on a rigid slab, with imaginary modes and those under 50 cm⁻¹ raised to that, which understates the entropy of what is loosely bound.", "°C": [200, 300, 400], "forward": {"rev-vdW-DF2_zero_point_change_to_the_top_eV": -0.15, "rev-vdW-DF2_prefactor_over_the_top_at_300_°C_per_s": "5.2e+12", "log10_rate_constant_per_s": {"rev-vdW-DF2": [6.9, 7.9, 8.7], "r²SCAN+rVV10": [5.9, 7.2, 8.0], "optB88-vdW": [6.4, 7.5, 8.4], "RPBE": [5.7, 7.0, 7.9], "range": [1.2, 0.9, 0.8], "range_without_RPBE": [1.0, 0.7, 0.7]}}, "backward": {"rev-vdW-DF2_zero_point_change_to_the_top_eV": -0.04, "rev-vdW-DF2_prefactor_over_the_top_at_300_°C_per_s": "8.0e+12", "log10_rate_constant_per_s": {"rev-vdW-DF2": [5.9, 7.1, 8.0], "r²SCAN+rVV10": [5.1, 6.5, 7.5], "optB88-vdW": [5.2, 6.6, 7.6], "RPBE": [5.6, 6.9, 7.8], "range": [0.8, 0.6, 0.5], "range_without_RPBE": [0.8, 0.6, 0.5]}}, "from_the_gas": {"about": "Of an ideal gas that is trapped at every collision, and then either leaves or takes this step, on 15 sites a nm².", "collisions_per_site_and_s_at_10_Pa": [15000.0, 14000.0, 13000.0], "log10_chance_per_collision": {"rev-vdW-DF2": [-1.6, -2.0, -2.3], "r²SCAN+rVV10": [-1.0, -1.5, -1.8], "optB88-vdW": [-2.9, -3.1, -3.2], "RPBE": [-10.4, -9.3, -8.5], "range": [9.4, 7.8, 6.7], "range_without_RPBE": [1.9, 1.6, 1.4]}}}, "in_rev-vdW-DF2": {"apart": {"C2H4*": "C to 1 Si and 1 Ti (×2)", "CH2CH*": "C to 1 Si and 1 Ti (×2)", "H*": "H to 1 Si and 1 Ti"}, "along_the_path": {"before": {"eV_against_the_top_on_the_structures_mesh": -0.7, "parting_C4–H5_Å": 1.11, "bonded": "C to 1 Si and 1 Ti (×2)"}, "top": {"eV_against_the_top_on_the_structures_mesh": 0.0, "parting_C4–H5_Å": 1.69, "bonded": "C to 1 Si and 1 Ti (×2); H to 1 Si and 1 Ti"}, "after": {"eV_against_the_top_on_the_structures_mesh": -0.38, "parting_C4–H5_Å": 2.47, "bonded": "C to 1 Si and 1 Ti (×2); H to 1 Si and 2 Ti"}}, "at_the_top": {"bonds_to_the_slab_Å": {"C1–Si(s)": [2.14], "C1–Ti(s)": [2.39], "C4–Si(s)": [1.86], "C4–Ti(s)": [2.24], "H5–Ti(s)": [1.8], "H5–Si(s)": [1.88]}, "own_bonds_Å": {"C1–H2": 1.1, "C1–H3": 1.11, "C1–C4": 1.49, "C4–H6": 1.1}, "bader_charge_e": -1.53, "bader_charges_e": {"C1": -0.49, "H2": 0.03, "H3": 0.05, "C4": -0.92, "H5": -0.26, "H6": 0.06}, "work_function_eV": {"clean": 4.68, "with_it": 4.4}, "d_band_centre_of_the_bonded_atoms_when_clean_eV": 1.13, "largest_move_of_a_slab_atom_Å": 0.49, "wavenumbers_cm-1": "905i 197 272 325 461 553 606 681 881 959 978 1067 1141 1372 1525 2878 3001 3021", "structure_Å": "C1 0.00 0.00 1.17; H2 0.51 0.76 1.77; H3 0.29 -1.00 1.54; C4 -1.48 0.14 1.08; H5 -2.03 1.48 0.22; H6 -2.00 0.63 1.91; Ti(s) -0.78 0.87 -0.92; Si(s) 1.10 -0.65 -0.55; Si(s) -2.30 -1.22 0.13; Si(s) -1.91 3.17 -0.59"}}, "notes": ["No barrier was sought between the gas and its adsorbed state."], "run_times": ["a search for a fragment's poses with the learned potential PET-MAD (78 atoms): 192 s on 16 vCPUs (AMD EPYC).", "a search for a step's saddles with the learned potential PET-MAD (78 atoms): 674 s on 16 vCPUs (Intel Xeon).", "rev-vdW-DF2 search for a saddle and its ends in our DFT code, with the learned potential PET-MAD choosing the steps (78 atoms): 561 s on 16 vCPUs (AMD EPYC).", "rev-vdW-DF2 relaxation of a slab in our DFT code (72 atoms): 25 s on 16 vCPUs (AMD EPYC).", "rev-vdW-DF2 single point on a slab in our DFT code, with a search for lower electronic states, 3 runs (72 to 78 atoms): 15 to 374 s each on 16 vCPUs (AMD EPYC).", "r²SCAN+rVV10 single point on a slab in our DFT code, with a search for lower electronic states, 2 runs (72 to 78 atoms): 68 to 133 s each on 16 vCPUs (AMD EPYC).", "optB88-vdW single point on a slab in our DFT code, with a search for lower electronic states, 2 runs (72 to 78 atoms): 23 to 50 s each on 16 vCPUs (AMD EPYC).", "RPBE single point on a slab in our DFT code, with a search for lower electronic states, 2 runs (72 to 78 atoms): 25 to 31 s each on 16 vCPUs (AMD EPYC).", "searches for saddles and their ends with a learned potential, and not DFT (78 atoms): 15 s on one shared H100.", "rev-vdW-DF2 force constants of an adsorbate by finite differences in our DFT code (78 atoms): 548 s on 16 vCPUs (AMD EPYC)."]}